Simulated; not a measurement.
{"formula": "YS2", "space_group": "C2/m", "property": "lattice thermal conductivity", "of": {"temperature_K": 600}, "method": {"name": "the phonons' Boltzmann equation with three-phonon, four-phonon and isotope scattering, and wave-like tunnelling between branches, on forces from r²SCAN", "program": "The DFT code, phono3py 4.13 and FourPhonon 1.3, with our own scripts for the force constants", "known_error": "In our test of r²SCAN near 300 K on 44 crystals that are bonded in three dimensions, it lay typically 13% above single crystals' measured values and 50% above polycrystals', and one in ten was off by a factor of 2."}, "notes": ["The conductivity is a mean over directions, for the perfect lattice as it is at 0 K, whether or not that survives to this temperature.", "The force constants were fitted to the forces in 244 randomly displaced supercells, with Born charges found by perturbation theory with r²SCAN.", "The strongest bonds set the cubic forces' share, which says little of a loosely held atom.", "The carriers' medians are weighted by the heat that each mode carries, and that of the free path needn't be the product of the other two. These medians follow whichever modes still carry the heat, so more scattering can raise them.", "Branches are counted from the lowest at each wavevector.", "The phonons' mesh has 2,142 wavevectors, and a listed mode's share of the heat is that of all its equivalent wavevectors together. The modes nearest Γ also stand for the longer waves that the mesh misses, so their shares, and those of the lowest frequencies, depend on the mesh.", "Tunnelling between branches is in the conductivity, and is left out of the shares of the heat and of the medians.", "An element's sites are numbered in the order in which the structure lists them.", "Wavevectors q are in the reciprocal axes of the conventional cell.", "The remaining notes are on the crystal's structure and ground state.", "The gap in r²SCAN is typically 20 to 30% too narrow, by our tests."], "structure": {"cell": {"a": 8.836, "b": 4.281, "c": 7.324, "beta": 95.53}, "sites": [["Y", "4i", 0.1779, 0, 0.2216], ["S", "4i", 0.1365, 0, 0.8466], ["S", "4i", 0.3925, 0, 0.5449]], "relaxed_in": "r²SCAN", "starting_structure": "a calculated one from the Open Quantum Materials Database"}, "values": {"conductivity_W_per_m_K": 3.9, "conductivity_by_axis_W_per_m_K": {"a": 4.4, "b": 3.5, "c": 3.8}, "isotopically_pure_conductivity_W_per_m_K": 3.9, "conductivity_in_100_nm_grains_W_per_m_K": 3.0, "conductivity_by_axis_within_one_100_nm_grain_W_per_m_K": {"a": 3.4, "b": 2.7, "c": 2.9}, "frequency_below_which_heat_is_carried_in_100_nm_grains_cm-1": {"50%": 82, "90%": 171}, "percent_of_heat_by_the_lowest_three_branches_in_100_nm_grains": 67, "lattice_thermal_diffusivity_mm2_per_s": 2.2, "isochoric_heat_capacity_MJ_per_m3_K": 1.76, "heat_carriers": {"median_free_path_nm": 16, "median_speed_km_per_s": 2.8, "median_lifetime_ps": 5.2, "percent_of_heat_capacity_that_carries_half_the_heat": 1.9}, "frequency_below_which_heat_is_carried_cm-1": {"50%": 70, "90%": 156}, "percent_of_heat_by_frequency_cm-1": {"0 to 20": 7, "20 to 40": 17, "40 to 60": 17, "60 to 80": 16, "80 to 100": 15, "100 to 120": 9, "120 to 140": 6, "140 to 160": 3, "160 to 180": 3, "180 to 200": 2, "over 200": 5}, "percent_of_heat_by_branch": {"1": 25, "2": 24, "3": 24, "4": 9, "5": 6, "6": 4, "7 to 18": 7}, "modes_that_carry_the_most_heat": [{"branch": 3, "at": "q = (0, 1/17, 0)", "equivalent_wavevectors": 2, "frequency_cm-1": 23, "speed_km_per_s": 4.9, "lifetime_ps": 58, "percent_of_heat": 1.7}, {"branch": 3, "at": "q = (0, 1/17, 1/9)", "equivalent_wavevectors": 4, "frequency_cm-1": 38, "speed_km_per_s": 5.5, "lifetime_ps": 22, "percent_of_heat": 1.6}, {"branch": 3, "at": "q = (1/7, 1/17, 0)", "equivalent_wavevectors": 4, "frequency_cm-1": 42, "speed_km_per_s": 5.9, "lifetime_ps": 16, "percent_of_heat": 1.3}, {"branch": 2, "at": "q = (0, 1/17, 0)", "equivalent_wavevectors": 2, "frequency_cm-1": 15, "speed_km_per_s": 3.3, "lifetime_ps": 100, "percent_of_heat": 1.3}, {"branch": 3, "at": "q = (0, 0, 1/9)", "equivalent_wavevectors": 2, "frequency_cm-1": 28, "speed_km_per_s": 5.4, "lifetime_ps": 30, "percent_of_heat": 1.2}, {"branch": 3, "at": "q = (1/7, 0, 0)", "equivalent_wavevectors": 2, "frequency_cm-1": 35, "speed_km_per_s": 6.5, "lifetime_ps": 19, "percent_of_heat": 1.2}, {"branch": 2, "at": "q = (1/7, 1/17, 0)", "equivalent_wavevectors": 4, "frequency_cm-1": 25, "speed_km_per_s": 3.5, "lifetime_ps": 37, "percent_of_heat": 1.1}, {"branch": 1, "at": "q = (1/7, 0, 0)", "equivalent_wavevectors": 2, "frequency_cm-1": 16, "speed_km_per_s": 2.9, "lifetime_ps": 85, "percent_of_heat": 1.1}], "heat_capacity_weighted_anharmonic_linewidth_percent_of_frequency": 3.1, "cubic_forces_at_classical_thermal_displacements_percent_of_harmonic": 25, "four_phonon_percent_of_heat_carrying_phonons_scattering": 8, "tunnelling_percent_of_conductivity": 5}, "ground_state": {"method": "r²SCAN", "program": "dft", "energy_above_hull_meV_per_atom": 3, "magnetic_order": "none"}, "notes_on_the_results": {"notes": ["The conductivity would be 9% higher without four-phonon scattering, and 1% lower in the relaxation-time approximation.", "Our own correction for the longest sound waves, which phono3py's mesh samples poorly, gives 8% of the conductivity.", "The grains' walls are taken to scatter every phonon. The conductivity in grains includes 0.19 W/(m K) of tunnelling, which was calculated again with the walls' scattering added to the modes' widths. The values by axis within one grain include tunnelling.", "Tunnelling isn't calculated again for the mean values without four-phonon scattering and with one isotope of each element, but is held at 0.19 W/(m K).", "By the fitted force constants, the lowest optical mode at Γ is 88 cm⁻¹, moving the atoms mostly along b, with 77% of its kinetic energy on Y and 23% on S (12% on S1 and 11% on S2); and the lowest mode of the waves that double the cell, at q = (0, 0, 1/2), is 64 cm⁻¹, moving the atoms mostly along b, with 61% of its kinetic energy on Y and 39% on S (25% on S2 and 14% on S1). A mode can be low because its atoms are heavy, so these shares needn't show which atom is held most loosely.", "A separate calculation of its harmonic spectrum, by frozen waves, found no imaginary mode at its own wavevectors."]}, "run_times": {"this_property": ["Drawing of randomly displaced supercells: 1 s on 4 vCPUs (AMD EPYC).", "r²SCAN single point, 236 runs: from 9 s (18 atoms, 16 k-points) to 35 s (30 atoms, 12 k-points) on 4 vCPUs (AMD EPYC), summing to 61 min.", "r²SCAN single point, 12 runs: from 6 s to 12 s (both of those: 30 atoms, 16 k-points) on 16 vCPUs (AMD EPYC), summing to 1.9 min.", "r²SCAN DFPT permittivity and Born charges with their ground state (6 atoms, 108 k-points, further k-points of its own for the field's response): 7 s on 4 vCPUs (AMD EPYC 9R05).", "phono3py and FourPhonon, phonon Boltzmann transport with three-phonon scattering and randomly sampled four-phonon processes, after a fit of force constants to given forces (6 atoms, 2,142 three-phonon q-points): 5.3 min on 16 vCPUs (AMD EPYC).", "Together these used 6.0 vCPU-hours."]}}